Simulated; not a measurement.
{"formula": "La3Fe2Ru4", "space_group": "P-1", "property": "relaxed structure and formation energy", "method": {"name": "r²SCAN", "program": "dft", "known_error": "On magnetic metals in our tests, it missed measured formation enthalpies by 0.08 eV per atom and volumes by 2% on average. Its competing phases and elements may have used any of our builds. Put on one zero, their energies agreed within 0.13 meV per atom in nine of ten, but about one magnetic run in fifty ended in another state."}, "notes": ["A learned potential took the relaxation's first steps, and DFT finished it. No distortion of lower symmetry was looked for, except any that an order of spins or orbitals brings, so the crystal may be unstable against one.", "The hull is built from a list of measured and predicted phases of these elements, in the same method. Most of those were relaxed by a learned potential and then loosely by DFT, which in a few left the potential's cell as it was.", "In our tests the cohesive energies of 22 transition metals missed by 0.4 eV per atom on average, and a compound carries its elements' errors in proportion.", "The states at the Fermi level are averaged over about 0.1 eV.", "A label such as La1 counts that element's sites, in the structure's order.", "Our list of phases has no other structure of this formula, so none was compared.", "r²SCAN puts the magnetic metals Cr, Fe and Co too low in energy beside many of their compounds, so one that has been made can seem unstable, most of all where that element is among its competing phases. In our tests, the formation energies of CoSb, Co₂P, Zr₂Co, HfCo₂, FeGe, FeSi and Cr₃Si lay about 0.1 to 0.2 eV per atom above measured ones, but those of Pt's alloys with Cr or Fe (CrPt₃, FePt, FePt₃ and Fe₃Pt) lay about as far below.", "r²SCAN can give a metal moments that are too large, or that the real one lacks, and can choose the wrong order."], "caution": "Some of these results are doubtful; see the notes after them.", "values": {"formation_energy_eV_per_atom": -0.087, "energy_above_hull_meV_per_atom": 75, "cohesive_energy_eV_per_atom": 5.23, "band_gap_eV": 0.0, "states_at_fermi_level_per_eV_per_atom": 0.86, "unenhanced_sommerfeld_coefficient_mJ_per_K2_per_mol_of_atoms": 2.04, "density_g_per_cm3": 9.25, "volume_Å3_per_atom": 18.6, "magnetic_order": "antiferromagnetic", "kind_of_order_is_decided_in_this_method": false, "net_moment_μB_per_formula_unit": 0.0, "dimensions_of_bonding": 3, "is_polar": false, "nearest_neighbours_Å": {"Fe–Ru": 2.6, "Fe–Fe": 2.61, "La–Ru": 2.99}, "neighbours": {"La1": "8 Ru at 2.99 to 3.27 Å, 4 La at 3.16 to 3.44 Å and 4 Fe at 3.18 to 3.32 Å", "La2": "9 Ru at 2.99 to 3.32 Å, 4 La at 3.15 to 3.44 Å and 3 Fe (1 at 3.20, 1 at 3.22 and 1 at 3.36 Å)", "La3": "7 Ru at 3.05 to 3.21 Å, 5 Fe at 3.07 to 3.34 Å and 4 La at 3.16 to 3.48 Å", "Fe1 and Fe2": "2 Fe at 2.61 Å, 4 Ru at 2.62 to 2.71 Å and 6 La at 3.07 to 3.32 Å [icosahedron]", "Fe3": "6 Ru at 2.60 to 2.70 Å and 6 La at 3.18 to 3.36 Å [icosahedron]", "Ru1": "4 Fe (2 at 2.64 and 2 at 2.71 Å), 2 Ru at 2.83 Å and 6 La (2 at 3.10, 2 at 3.17 and 2 at 3.20 Å) [icosahedron]", "Ru2, Ru3 and Ru5": "2 Fe at 2.60 to 2.64 Å, 4 Ru at 2.69 to 2.90 Å and 6 La at 2.99 to 3.32 Å [icosahedron]", "Ru4": "3 Fe (1 at 2.62, 1 at 2.64 and 1 at 2.70 Å), 3 Ru (1 at 2.83, 1 at 2.87 and 1 at 2.90 Å) and 6 La at 3.05 to 3.20 Å [icosahedron]"}, "lowest_mixture_of_other_formulas": [{"formula": "LaRu", "space_group": "P6_3/mmc", "share_of_atoms": 0.667, "formation_energy_eV_per_atom": -0.244, "structure_is_from": "OQMD"}, {"formula": "Fe", "share_of_atoms": 0.222}, {"formula": "Ru", "share_of_atoms": 0.111}], "energy_above_that_mixture_meV_per_atom": 75}, "structure": {"cell": {"a": 5.213, "b": 5.284, "c": 13.805, "alpha": 85.31, "beta": 86.78, "gamma": 62.04}, "sites": [["La", "2i", 0.1437, 0.1688, 0.21], ["La", "2i", 0.166, 0.1707, 0.4585], ["La", "2i", 0.4893, 0.4987, 0.1263], ["Fe", "1a", 0, 0, 0], ["Fe", "1d", 0.5, 0, 0], ["Fe", "2i", 0.3475, 0.3308, 0.6665], ["Ru", "1c", 0, 0.5, 0], ["Ru", "1h", 0.5, 0.5, 0.5], ["Ru", "2i", 0.1512, 0.6705, 0.3317], ["Ru", "2i", 0.1961, 0.1531, 0.8392], ["Ru", "2i", 0.3454, 0.8322, 0.6663]], "relaxed_in": "r²SCAN", "before_relaxation": {"source": "a guess, made by putting other elements into another crystal's structure, and relaxing or resizing it with learned potentials", "space_group": "P-1", "cell": {"a": 5.237, "b": 5.299, "c": 13.503, "alpha": 87.23, "beta": 88.45, "gamma": 63.16}, "sites": [["La", "2i", 0.1462, 0.1734, 0.2105], ["La", "2i", 0.1628, 0.1716, 0.4591], ["La", "2i", 0.4874, 0.5016, 0.1283], ["Fe", "1a", 0, 0, 0], ["Fe", "1d", 0.5, 0, 0], ["Fe", "2i", 0.3469, 0.3265, 0.6667], ["Ru", "1c", 0, 0.5, 0], ["Ru", "1h", 0.5, 0.5, 0.5], ["Ru", "2i", 0.1506, 0.6756, 0.332], ["Ru", "2i", 0.194, 0.1552, 0.8387], ["Ru", "2i", 0.3454, 0.8292, 0.6659]]}}, "notes_on_the_results": {"notes": ["The formation energy is relative to double hcp La, ferromagnetic bcc Fe and hcp Ru.", "The relaxed crystal is itself among the listed phases, one built by analogy with a form of Y₃Fe₂Ru₄.", "The magnetic order is undecided, since the lowest states are too close to rank with confidence."]}, "run_times": {"relaxation_and_ground_state": ["The learned potential PET-OMat, first guess at the structure, which DFT may not use (18 atoms): 11 s on 4 vCPUs (AMD EPYC).", "r²SCAN single point, 31 runs: from 17 s (18 atoms, 160 k-points, light settings) to 7.7 min (36 atoms, 80 k-points, spin-polarised, light settings) on 16 vCPUs, summing to 82 min.", "r²SCAN relaxation, 4 runs (spin-polarised): from 2.0 min (36 atoms, 60 k-points, 7 steps) to 5.4 min (36 atoms, 70 k-points, 6 steps) on 16 vCPUs, summing to 15 min.", "r²SCAN single point with band energies (36 atoms, 144 k-points, bands at 186 k-points, spin-polarised): 7.9 min on 16 vCPUs (Intel Xeon).", "Together these used 28 vCPU-hours."]}}